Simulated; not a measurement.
{"formula": "RbKHI3", "space_group": "Cmcm", "property": "relaxed structure and formation energy", "method": {"name": "r²SCAN+rVV10", "program": "our DFT code"}, "notes": ["A learned potential took the relaxation's first steps, and DFT finished it. No distortion of lower symmetry was looked for, except any that an order of spins or orbitals brings, so the crystal may be unstable against one.", "The values with spin–orbit coupling rest on a further run, with no atom moved. All the others leave it out. In our tests on six compounds, our DFT code and VASP differed by 0.01 eV per atom on average in the coupling's effect on the formation energy.", "The hull is built from a list of measured and predicted phases of these elements, in the same method. Most of those were relaxed by a learned potential and then loosely by DFT, which in a few left the potential's cell as it was.", "A label such as I1 counts that element's sites, in the structure's order.", "The formation energy is relative to bcc Rb, bcc K, H₂ molecules and solid I₂.", "Our list of phases has no other structure of this formula, so none was compared.", "The gap of a halide in r²SCAN+rVV10 is typically 25 to 35% too narrow, by our tests.", "With spin–orbit coupling a gap in r²SCAN+rVV10 is usually too narrow, so it needn't be nearer the real one than the gap without."], "values": {"formation_energy_eV_per_atom": -1.091, "energy_above_hull_meV_per_atom": 60, "cohesive_energy_eV_per_atom": 2.5, "band_gap_eV": 3.92, "gap_is_direct": true, "least_direct_gap_eV": 3.92, "density_g_per_cm3": 3.41, "volume_Å3_per_atom": 41.15, "magnetic_order": "none", "formation_energy_with_spin_orbit_eV_per_atom": -1.079, "band_gap_with_spin_orbit_eV": 3.66, "least_direct_gap_with_spin_orbit_eV": 3.66, "dimensions_of_bonding": 3, "is_polar": false, "nearest_neighbours_Å": {"H–I": 1.92, "K–I": 3.32, "Rb–I": 3.51}, "neighbours": {"Rb": "8 I (2 at 3.51, 4 at 3.79 and 2 at 4.18 Å)", "K": "6 I (2 at 3.32 and 4 at 3.59 Å) [KI₆ octahedron, angles 84 to 96°]", "H": "2 I at 1.92 Å (175° apart)", "I1": "2 K at 3.32 Å and 2 Rb at 3.51 Å", "I2": "1 H at 1.92 Å, 2 K at 3.59 Å and 3 Rb (2 at 3.79 and 1 at 4.18 Å)"}, "lowest_mixture_of_other_formulas": [{"formula": "KI", "space_group": "Fm-3m", "share_of_atoms": 0.333, "formation_energy_eV_per_atom": -1.693, "structure_is_from": "the Materials Project"}, {"formula": "RbI3", "space_group": "Pnma", "share_of_atoms": 0.333, "formation_energy_eV_per_atom": -0.905, "structure_is_from": "the Materials Project"}, {"formula": "H2", "space_group": "I4/mmm", "share_of_atoms": 0.167, "formation_energy_eV_per_atom": -0.004, "structure_is_from": "the Materials Project"}, {"formula": "RbI", "space_group": "Fm-3m", "share_of_atoms": 0.167, "formation_energy_eV_per_atom": -1.71, "structure_is_from": "the Materials Project"}], "energy_above_that_mixture_meV_per_atom": 60}, "structure": {"cell": {"a": 5.093, "b": 16.96, "c": 11.433}, "sites": [["Rb", "4c", 0, 0.2586, 0.25], ["K", "4a", 0, 0, 0], ["H", "4c", 0, 0.6336, 0.25], ["I", "4c", 0, 0.9009, 0.25], ["I", "8f", 0, 0.3618, 0.5821]], "relaxed_in": "r²SCAN+rVV10", "before_relaxation": {"source": "a calculated one from the Alexandria database", "space_group": "Cmcm", "cell": {"a": 5.173, "b": 17.792, "c": 11.786}, "sites": [["Rb", "4c", 0, 0.2637, 0.25], ["K", "4a", 0, 0, 0], ["H", "4c", 0, 0.631, 0.25], ["I", "4c", 0, 0.9027, 0.25], ["I", "8f", 0, 0.3637, 0.5866]]}}, "notes_on_the_results": {"notes": ["No moments survive from a start with parallel spins.", "The band gap is direct, at Γ."], "on_the_method": {"known_error": "On compounds with a large volume per atom in our tests, it missed measured formation enthalpies by 0.06 eV per atom and volumes by 1.7% on average. Its competing phases and elements may have used any of our builds. Put on one zero, their energies agreed within 0.13 meV per atom in nine of ten, but about one magnetic run in fifty ended in another state."}}, "run_times": {"relaxation_and_ground_state": ["The learned potential PET-MAD, first guess at the structure, which DFT may not use (12 atoms): 13 s on 4 vCPUs (AMD EPYC).", "Our DFT code, r²SCAN+rVV10 single point, 2 runs (12 atoms): 4 s (12 k-points) and 11 s (24 k-points, spin-polarised) on 4 vCPUs (AMD EPYC).", "Our DFT code, r²SCAN+rVV10 relaxation, 2 runs (12 atoms): 5 s (96 k-points, 2 steps) and 6 s (24 k-points, 6 steps) on 16 vCPUs (AMD EPYC).", "Our DFT code, r²SCAN+rVV10 single point with band energies (12 atoms, 24 k-points, bands at 49 k-points): 5 s on 16 vCPUs (AMD EPYC).", "Our DFT code, r²SCAN+rVV10 single point with band energies (12 atoms, 24 k-points, bands at 4 k-points): 7 s on 4 vCPUs (AMD EPYC).", "Our DFT code, r²SCAN+rVV10+SOC single point with band energies, 2 runs (12 atoms, 12 k-points): 20 s (bands at 10 k-points) and 52 s (with a search for the band edges over many further k-points) on 16 vCPUs (Intel Xeon).", "Together these used 26 vCPU-minutes."]}}